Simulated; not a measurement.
{"formula": "BaPt2SnSb", "space_group": "P4/nmm", "property": "orbital make-up of the electronic states", "method": {"name": "r²SCAN, with Löwdin's projections of the states", "program": "our DFT code", "known_error": "In our tests on 61 crystals, our DFT code and VASP agreed within 0.05 eV on a centre and 1 point on a share nine times in ten, but another choice of orbitals often changes a share by 10 to 60% of itself, and typically moves a centre by 0.1 eV, or by 0.3 for an early metal's d and 0.7 for a metal's p."}, "notes": ["Our DFT code projects the states on free atoms' orbitals, made orthogonal by Löwdin's method, and our own script averages over energy, so counts and shares are approximate.", "A shell's centre is the mean energy of the middle 80% of its filled states, over all its element's atoms, and its marks are the means around their 10% and 90% points. Its count includes its share of the bonds, so a formally empty shell has one too.", "Energies are from the Fermi level, and states are counted down to −12 eV, or −17 for Ba 5p, Sn 5s, Sn 5p, Sb 5s and Sb 5p. A shell may have gaps between its marks, so its centre is a mean and needn't be a level. Weight in a distant band can pull a mark far out, and the centre too.", "Densities of states are of both spins, and are converged to about 5%, except beside narrow peaks and in dips. Those at the Fermi level are averaged over about 0.1 eV, so beside a steep edge they take in its tail.", "The rest of the states lies in shells that aren't named, such as most elements' outer s, or in no orbital, as between the atoms. Most metals' empty p shells aren't projected on, so their neighbours' counts and shares take in part of that weight.", "The empty d shell of Ba is projected on for the shares, and not for the counts.", "The d shell of Ba is wide enough to take in part of the neighbours' states, so its weight at the Fermi level can be too high.", "These states are calculated without spin–orbit coupling, which would split Ba 5p, Pt 5d, Sb 5p and Sn 5p."], "caution": "The crystal's structure or ground state is in some doubt; see the notes after the results.", "structure": {"origin_choice": 2, "cell": {"a": 4.741, "c": 10.747}, "sites": [["Ba", "2c", 0.25, 0.25, 0.2453], ["Pt", "2a", 0.75, 0.25, 0], ["Pt", "2c", 0.25, 0.25, 0.6246], ["Sn", "2b", 0.75, 0.25, 0.5], ["Sb", "2c", 0.25, 0.25, 0.8766]], "relaxed_in": "r²SCAN", "starting_structure": "a calculated one from the Open Quantum Materials Database"}, "values": {"filled_shells": {"Ba 5p": {"electrons_per_atom": 6.0, "centre_eV": -13.37, "lower_mark_eV": -13.5, "upper_mark_eV": -12.3}, "Pt 5d": {"electrons_per_atom": 9.2, "centre_eV": -3.31, "lower_mark_eV": -4.9, "upper_mark_eV": -1.6}, "Sn 5s": {"electrons_per_atom": 1.5, "centre_eV": -7.55, "lower_mark_eV": -9.6, "upper_mark_eV": -2.2}, "Sn 5p": {"electrons_per_atom": 2.9, "centre_eV": -3.12, "lower_mark_eV": -7.2, "upper_mark_eV": -0.5}, "Sb 5s": {"electrons_per_atom": 1.7, "centre_eV": -9.91, "lower_mark_eV": -11.2, "upper_mark_eV": -3.8}, "Sb 5p": {"electrons_per_atom": 3.6, "centre_eV": -3.72, "lower_mark_eV": -5.8, "upper_mark_eV": -0.5}}, "states_at_the_fermi_level_per_eV_per_atom": 0.46, "mean_states_per_eV_per_atom_in_ranges_from_the_fermi_level": {"−1.5 to 0 eV": 0.57, "−0.3 to 0 eV": 0.48, "0 to 0.3 eV": 0.44, "0 to 1.5 eV": 0.36}, "shares_at_the_fermi_level_percent": {"Pt 5d": 28, "Sb 5p": 24, "Ba 5d": 21, "Sn 5p": 15, "Sn 5s": 2, "Sb 5s": 2, "the rest": 9}, "states_at_the_fermi_level_per_eV_per_atom_of_its_element": {"Ba 5d": 0.49, "Pt 5d": 0.32, "Sn 5s": 0.048, "Sn 5p": 0.36, "Sb 5s": 0.037, "Sb 5p": 0.55}}, "ground_state": {"method": "r²SCAN", "program": "our DFT code", "energy_above_hull_meV_per_atom": 13, "magnetic_order": "none"}, "notes_on_the_results": {"notes": ["Within 1.5 eV of the Fermi level the density of states, per eV and atom and averaged over about 0.1 eV, is highest (0.73) at −1.00 eV. It stays above half of that from −1.38 to +0.72 eV. Within 1.5 eV of the Fermi level it is lowest (0.21) at +1.40 eV.", "The remaining notes are on the crystal's structure and ground state.", "Another structure of this formula, one from OQMD in space group P2_1/m, lies 10 meV per atom below the crystal."]}, "run_times": {"this_property": ["Our DFT code, r²SCAN single point with density of states, 2 runs (10 atoms, 256 k-points, 1,176-point k-mesh for the density of states): 26 to 48 s each on 16 vCPUs (Intel Xeon).", "Of these, the runs added for the analysis of the shells (methods run: r²SCAN) used 6.9 vCPU-minutes.", "Of these, the runs added for the analysis of the Fermi level (methods run: r²SCAN) used 13 vCPU-minutes.", "A calculation may also rest on runs that weren't added for it."]}}